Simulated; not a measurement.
{"formula": "MnS", "space_group": "Fm-3m", "property": "relaxed structure and ground state", "method": {"name": "vdW-DF2", "program": "VASP 6.6.1", "in_general": "The crystal is relaxed with density functional theory in VASP, a plane-wave PAW code, using vdW-DF2, a nonlocal van der Waals functional, with spin. DFT starts from a learned potential's guess (PET-MAD or PET-OMat) where that lies near the starting structure, and from the starting structure too where the guess goes far. A few collinear magnetic orders are tried wherever a moment survives, and the relaxation keeps the starting symmetry unless such an order lowers it. All this is at 0 K, for perfectly ordered crystals, without zero-point energy, spin–orbit coupling or a Hubbard U. VASP gives the energies, forces and stresses, and our own optimiser moves the atoms and the cell, with the stress corrected for the finite cutoff.", "caveats": ["This functional's exchange is a GGA's, which makes a magnetic insulator's gap far too narrow, or closes it. In our test rev-vdW-DF2 gave NiCl₂ 1.0 eV, where HSE06 gave 4.2."]}, "notes": ["This functional's exchange is a GGA's, which makes a magnetic insulator's gap far too narrow, or closes it. In our test rev-vdW-DF2 gave NiCl₂ 1.0 eV, where HSE06 gave 4.2."], "structure": {"cell": {"a": 5.291}, "sites": [["Mn", "4a", 0, 0, 0], ["S", "4b", 0.5, 0.5, 0.5]], "relaxed_in": "vdW-DF2", "starting_structure": "a measured one from the Crystallography Open Database", "before_relaxation": {"space_group": "Fm-3m", "cell": {"a": 5.224}, "sites": [["Mn", "4a", 0, 0, 0], ["S", "4b", 0.5, 0.5, 0.5]]}}, "values": {"volume_Å3_per_atom": 18.52, "density_g_per_cm3": 3.9, "formation_energy_eV_per_atom": -0.675, "band_gap_eV": 0.92, "least_direct_gap_eV": 1.19, "magnetic_order": "antiferromagnetic", "net_spin_moment_μB_per_formula_unit": 0.0, "largest_atomic_spin_moment_μB": 4.18}, "measured": ["Measured at an unlisted temperature: a = 5.224 Å (Wyckoff, Crystal Structures, volume 1, 1963; COD 9008675). The relaxed volume is 3.9% larger."], "notes_on_the_results": {"notes": ["Relaxed MnS: space group Fm-3m, 2 atoms in the primitive cell, 18.52 Å³ per atom, 3.90 g/cm³", "Neighbours: Mn has 6 S at 2.65 Å [MnS₆ octahedron]. S has 6 Mn at 2.65 Å. The shortest Mn–Mn distance is 3.74 Å.", "Formation energy: −0.675 eV per atom, from antiferromagnetic γ-Mn (space group I4/mmm, not its usual form) and orthorhombic S₈ (space group Fddd).", "Magnetism: antiferromagnetic, with no net moment. Spins are opposed in half of the Mn–Mn pairs at 3.74 Å and in all at 5.29 Å. The spins form alternating (111) layers, 3.1 Å apart. The pairs that S bridges at over 140° are Mn–S–Mn at 5.29 Å (180°), all opposed. The moments within atomic spheres, whose radii are about 0.4 of each atom's shortest bond and so grow with it, are Mn ±4.18 μB.", "This is the lowest state found from five collinear starts. On the structure relaxed from parallel spins, rougher runs with fewer k-points give the states these energies in meV per Mn, by the share of Mn–Mn pairs that are opposed: this order (half at 3.77 Å and all at 5.33 Å), −164; 2/3 at 3.77 Å and 1/3 at 5.33 Å, −97; 1/3 at 3.77 Å and 1/3 at 5.33 Å, −80; 2/3 at 3.77 Å and none at 5.33 Å, −44; parallel, 0. With each relaxed and with the full k-points, this state lies 168 meV per Mn below parallel spins. In the list, the states at −80, −44 and 0 are metals.", "This order strains the crystal by up to 0.4%, which is averaged out in the structure above.", "Band gap (vdW-DF2): 0.92 eV, indirect. The least direct gap is 1.19 eV. That is in the zone of the magnetic cell, which is twice as large as the crystal's primitive cell and folds its bands."]}, "run_times": {"this_calculation": ["VASP, vdW-DF2 single point, 8 runs (spin-polarised): from 15 s (2 atoms, 5×5×5 k-mesh, light settings) to 82 s (8 atoms, 256 k-points, light settings) on 16 vCPUs, summing to 6.0 min.", "The learned potential PET-OMat, finite-difference Hessian to precondition DFT's relaxation, 3 runs: from 8 s (2 atoms) to 9 s (4 atoms) on 4 vCPUs (Intel Xeon), summing to 25 s.", "VASP, vdW-DF2 relaxation, 3 runs (spin-polarised): from 73 s (4 atoms, 108 k-points, 3 steps) to 2.6 min (2 atoms, 14×14×14 k-mesh, 4 steps) on 16 vCPUs (AMD EPYC), summing to 5.4 min.", "VASP, vdW-DF2 single point with band energies (4 atoms, 256 k-points, bands at 186 k-points, spin-polarised): 1.7 min on 16 vCPUs (AMD EPYC).", "Together these used 3.5 vCPU-hours."]}}